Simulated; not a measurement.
{"formula": "CaSc2O4", "space_group": "Cmcm", "property": "point defect", "of": {"defect": "Fe on Sc's site"}, "method": {"name": "HSE06 supercell at one k-point, with the atoms held where r²SCAN left them after a search in PBEsol, and corrected for its size", "program": "VASP 6.6.1, with our DFT code for the band gap and the permittivities, and pydefect 0.10.1 for the correction", "known_error": "Twelve levels of V to Ni in five semiconductors, none an oxide or halide, lay 0.2 eV too near the valence band on average and up to 0.75."}, "notes": ["Charges from +3 to −3 were calculated, in a supercell of 98 atoms whose images lie 10.3 Å apart. There, at one mean-value k-point, away from Γ, VASP relaxed 37 defect structures with PBEsol, and then, with r²SCAN, the best at each charge that the defect held. A relaxation stops, often at its first step in the second functional, once it is predicted to gain under 4 meV more in the first or 8 meV in the second, and that gain is counted. One that runs out of steps may have up to 50 meV left. The size correction (after Kumagai and Oba) uses a static permittivity of 18 to 23 by axis.", "VASP then ran HSE06 on five of the defect's structures and on the perfect cell, with the atoms held. Those are the states that were stable in r²SCAN or might become so, with any other spin that lay lowest in PBEsol but that neither of the two could hold, and the hybrid hasn't tested any other charge. The valence-band top is the perfect cell's highest level, moved by r²SCAN's step from its k-point to the true top, and the gap of 4.5 eV is HSE06's by our DFT code.", "Only the nearest neighbours are listed, so longer bonds may be left out.", "The remaining notes are on the crystal's structure and ground state.", "The gap in r²SCAN is typically 20 to 30% too narrow, by our tests."], "caution": "Some of these results are doubtful; see the notes after them.", "structure": {"cell": {"a": 3.111, "b": 10.277, "c": 10.363}, "sites": [["Ca", "4c", 0, 0.1121, 0.25], ["Sc", "8f", 0, 0.3663, 0.0724], ["O", "4a", 0, 0, 0], ["O", "4c", 0, 0.4505, 0.25], ["O", "8f", 0, 0.2657, 0.61]], "relaxed_in": "r²SCAN", "starting_structure": "a calculated one from the Alexandria database"}, "values": {"host_band_gap_eV": 4.49, "stable_charges": [2, 1, 0, -1], "transition_levels": [{"charges": "+2/+1", "above_valence_band_eV": 0.22, "below_conduction_band_eV": 4.27}, {"charges": "+1/0", "above_valence_band_eV": 0.68, "below_conduction_band_eV": 3.8}, {"charges": "0/-1", "above_valence_band_eV": 2.82, "below_conduction_band_eV": 1.67}]}, "ground_state": {"method": "r²SCAN", "program": "our DFT code", "energy_above_hull_meV_per_atom": 16, "magnetic_order": "none"}, "notes_on_the_results": {"notes": ["As the Fermi level rises through the gap, the defect's charge goes from +2 to +1, then 0, then −1. (+2/+1) lies 0.22 eV above the valence-band top and 4.27 eV below the conduction-band bottom. (+1/0) lies 0.68 eV above the valence-band top and 3.80 eV below the conduction-band bottom. (0/−1) lies 2.82 eV above the valence-band top and 1.67 eV below the conduction-band bottom.", "Counting from the valence-band top, the study from r²SCAN's energies, in the same gap, has (+2/+1) at 0.85 eV; (+1/0) at 1.33 eV; (0/−1) at 2.99 eV.", "At a charge of −1, with four unpaired electrons and 92% of the atoms' spin on one Fe, it has 6 O at 1.95 to 2.29 Å, where Sc had 6 O at 2.03 to 2.21 Å. At a charge of 0, with five unpaired electrons and 86% of the atoms' spin on one Fe, it has 6 O at 1.92 to 2.28 Å, where Sc had 6 O at 2.03 to 2.21 Å. At a charge of +1, with four unpaired electrons and 87% of the atoms' spin on one Fe, it has 6 O at 1.79 to 2.30 Å, where Sc had 6 O at 2.03 to 2.21 Å. At a charge of +2, with three unpaired electrons and 89% of the atoms' spin on one Fe, it has 6 O at 1.80 to 2.04 Å, where Sc had 6 O at 2.03 to 2.21 Å.", "In HSE06 some of the charge is in a band at a charge of +3, so that state is left out.", "At a charge of +3 at least one starting structure didn't settle, or rearranged the whole cell, and is left out. Where Fe has a partly filled d or f shell, its levels are less sure, since its structures and spins come from semilocal functionals, and a hybrid too can misplace such a shell. That near the valence-band top, and at so high a charge, (+2/+1) may not lie in the gap at all, given the error of the correction for the cell's size.", "HSE06 often makes so wide a gap too narrow, by a few tenths of an eV or, in the widest, by over 2 eV, so levels may lie further from one edge or both than is given, and one just inside the true gap may be missed.", "The remaining notes are on the crystal's structure and ground state.", "The crystal lies 16 meV per atom above another structure of this formula, a measured one (COD 1528585) in space group Pnma."]}, "run_times": {"this_property": ["Our DFT code, r²SCAN single point (14 atoms, 80 k-points): 13 s on 4 vCPUs (AMD EPYC).", "Our DFT code, HSE06 single point (14 atoms, 48 k-points): 42 s on 16 vCPUs (AMD EPYC).", "Our DFT code, r²SCAN single point with band energies (14 atoms, 108 k-points, bands at 4 k-points): 12 s on 4 vCPUs (AMD EPYC).", "Our DFT code, r²SCAN DFPT Γ-point phonons, permittivity and Born charges with their ground state (14 atoms, 80 k-points, further k-points of its own for the field's response): 26 s on 16 vCPUs (AMD EPYC).", "pydefect, finite-size charge corrections, 43 runs: 2 to 3 s each on 4 vCPUs, summing to 1.7 min.", "Its runs, timed or not, include those on the perfect crystal, and the semilocal search for the defect's structures."]}}